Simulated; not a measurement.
{"formula": "Cu(NO3)2·6H2O", "space_group": "P-1", "property": "Bader charges", "method": {"name": "r²SCAN+U+rVV10 (U = 3 eV on Cu), with Bader's analysis of the density", "program": "our DFT code", "known_error": "In our tests on over 100 crystals, our DFT code's and VASP's mean charges of an element differed by 0.01 e in the median, and by about 0.3 e at most, in perchlorates, where our DFT code's match a calculation with all the electrons."}, "notes": ["Sites are numbered by element in the order of the structure's list, and are given only where an element's atoms differ by 0.05 e or more.", "A Bader charge is not an oxidation state: in a salt it's usually smaller, and in an alloy it also counts how the atoms share the space.", "Our own script averages the atoms' charges, and gives any maximum of the density on a bond between two like atoms of a non-metal or metalloid to those atoms.", "The remaining notes are on the crystal's structure and ground state.", "In our tests on ten oxides and oxychlorides of divalent Cu, the gap in r²SCAN with a U missed measured ones by 0.4 eV on average, and was from 1.0 too narrow to 0.4 too wide.", "r²SCAN+U+rVV10 can choose the wrong magnetic order, or give one to a crystal that really has none."], "caution": "The crystal's structure or ground state is in some doubt; see the notes after the results.", "structure": {"cell": {"a": 5.735, "b": 7.524, "c": 10.969, "alpha": 106.71, "beta": 95.24, "gamma": 98.89}, "sites": [["N", "2i", 0.0586, 0.2611, 0.3875], ["N", "2i", 0.2711, 0.0511, 0.1268], ["H", "2i", 0.1083, 0.7088, 0.3955], ["H", "2i", 0.1138, 0.1524, 0.884], ["H", "2i", 0.117, 0.8789, 0.3416], ["H", "2i", 0.1691, 0.6011, 0.1866], ["H", "2i", 0.2177, 0.3974, 0.1256], ["H", "2i", 0.2659, 0.5602, 0.9829], ["H", "2i", 0.3099, 0.6018, 0.6423], ["H", "2i", 0.3195, 0.0168, 0.628], ["H", "2i", 0.3607, 0.6873, 0.8975], ["H", "2i", 0.3556, 0.1567, 0.5484], ["H", "2i", 0.3635, 0.0833, 0.8709], ["H", "2i", 0.4358, 0.4533, 0.3624], ["Cu", "2i", 0.3505, 0.3545, 0.7687], ["O", "2i", 0.0497, 0.7454, 0.3227], ["O", "2i", 0.1612, 0.7855, 0.6079], ["O", "2i", 0.1347, 0.4193, 0.3782], ["O", "2i", 0.1289, 0.1595, 0.1243], ["O", "2i", 0.197, 0.8836, 0.1209], ["O", "2i", 0.1965, 0.1488, 0.3926], ["O", "2i", 0.2603, 0.5675, 0.8937], ["O", "2i", 0.2842, 0.1929, 0.8798], ["O", "2i", 0.2699, 0.5304, 0.1314], ["O", "2i", 0.3968, 0.4998, 0.6431], ["O", "2i", 0.4162, 0.137, 0.6288], ["O", "2i", 0.5065, 0.8917, 0.8636]], "relaxed_in": "r²SCAN+U+rVV10 (U = 3 eV on Cu)", "starting_structure": "a calculated one from the Materials Project"}, "values": {"mean_charges_e": {"N": 0.9, "H": 0.64, "Cu": 1.35, "O": -0.9}, "charges_of_unlike_sites_e": {"O1": -1.21, "O2": -0.6, "O3": -0.55, "O4": -0.55, "O5": -0.56, "O6": -0.59, "O7": -1.23, "O8": -1.24, "O9": -1.25, "O10": -1.23, "O11": -1.21, "O12": -0.61}, "mean_basin_volumes_Å3": {"N": 5.5, "H": 1.7, "Cu": 9.1, "O": 15.1}}, "ground_state": {"method": "r²SCAN+U+rVV10", "program": "our DFT code", "energy_above_hull_meV_per_atom": 0, "magnetic_order": "antiferromagnetic", "kind_of_order_is_decided_in_this_method": false}, "notes_on_the_results": {"notes": ["The remaining notes are on the crystal's structure and ground state.", "The magnetic order is undecided, since the lowest states are too close to rank with confidence."]}, "run_times": {"this_property": ["Our DFT code, r²SCAN+U+rVV10 single point with Bader charges (54 atoms, 105 k-points, spin-polarised): 3.1 min on 16 vCPUs (AMD EPYC)."]}}